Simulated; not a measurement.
{"formula": "AgGa(SO4)2", "space_group": "C2/m", "property": "large polarons", "method": {"name": "r²SCAN, by Fröhlich's model and Feynman's solution of it, from the band masses, the Born charges and the vibrations at Γ", "program": "dft", "known_error": "In our tests on six simple semiconductors and halides, the electrons' coupling lay within 20% of the value that follows from measurements in five (listed by Devreese, arXiv:cond-mat/0004497) and was half of it in CuCl (whose measured phonon we took from memory), and holes, edges of d or f bands and compounds of Pb, Bi or Po weren't tested."}, "notes": ["Masses are in electron masses, at the polar phonons' energy from each band edge, and α is the Fröhlich coupling. The model leaves out short-range forces, which can trap a carrier whatever its α.", "Here k is in the reciprocal vectors of the cell that is given.", "The remaining notes are on the crystal's structure and ground state.", "r²SCAN puts Cu's and Ag's filled d levels too high, so such a compound's gap is typically 0.8 to 1.5 eV too narrow, and can close."], "structure": {"cell": {"a": 7.945, "b": 5.131, "c": 7.265, "beta": 91.77}, "sites": [["Ag", "2a", 0, 0, 0], ["Ga", "2c", 0, 0, 0.5], ["S", "4i", 0.3608, 0, 0.7129], ["O", "4i", 0.2386, 0, 0.5553], ["O", "4i", 0.2874, 0, 0.8919], ["O", "8j", 0.0291, 0.2645, 0.3056]], "relaxed_in": "r²SCAN", "starting_structure": "a calculated one from the Materials Project"}, "values": {"electron_frohlich_coupling": 2.93, "electron_polaron_binding_meV": 145, "electron_polaron_mass_m_e": 0.9, "hole_frohlich_coupling": 9.53, "hole_polaron_binding_meV": null, "hole_polaron_mass_m_e": null, "mean_longitudinal_polar_phonon_meV": 48}, "ground_state": {"method": "r²SCAN", "program": "dft", "energy_above_hull_meV_per_atom": 0, "magnetic_order": "none"}, "notes_on_the_results": {"notes": ["ε∞ is 2.84 and ε₀ is 8.04, and 1/ε∞ − 1/ε₀, as a mean over directions, is 0.224. The longitudinal polar modes that screen most lie between 14 and 155 meV. One mean stands for them only roughly.", "Electrons, at Γ: the conductivity mass is 0.48, and α uses ⟨√m⟩² = 0.49. Summed over the polar modes, α is 2.93, and with a mean phonon of 48 meV the length √(ħ/2mω) is 12.8 Å. The polaron is bound by 145 meV, and its mass is 0.90.", "Holes, at a point near k = (0, 0.66, 0.5): the conductivity mass is 4.4, and α uses ⟨√m⟩² = 5.0. Summed over the polar modes, α is 9.53, and with a mean phonon of 47 meV the length √(ħ/2mω) is 4.0 Å. The polaron is bound by 594 meV, and its mass is 780. With the band's anisotropy, the coupling is taken to add to the polaron's mass as α = 10.93 would in a round band. By direction and band, the masses run from about 2.4 to 14 or more, so one mass stands for them only roughly. The polaron's binding and mass count as no value, since so strongly coupled a carrier may well trap itself and hop, which a large polaron's model doesn't describe. At 0.61 Å⁻¹ from this edge the band is still within 0.04 eV of it, where even the heaviest fitted mass would put it 0.10 eV away. So the band is flatter along that way than the model takes it to be, or has another valley there, and these carriers' values are rough."]}, "run_times": {"this_property": ["r²SCAN DFPT Γ-point phonons, permittivity and Born charges with their ground state (12 atoms, 60 k-points, further k-points of its own for the field's response): 28 s on 16 vCPUs (AMD EPYC).", "r²SCAN single point with band energies, 3 runs (12 atoms, 60 k-points): from 5 s (bands at 15 k-points) to 16 s (bands at 105 k-points) on 4 vCPUs (AMD EPYC), summing to 30 s.", "r²SCAN single point with band energies (12 atoms, 60 k-points, bands at 196 k-points): 11 s on 16 vCPUs (AMD EPYC).", "Together these used 12 vCPU-minutes."]}}